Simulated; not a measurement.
{"title": "Zr dissolved in β-W", "series": ["Guests in β-W, on the host's site", "Zr in elemental metals, on the host's site"], "method": "Plane-wave PAW DFT in our DFT code, in a neutral periodic cell of the ideal crystal, of fixed size, at 0 K, with no zero-point energy or spin–orbit coupling. The learned potential PET-OMat-S 1.0 proposed starting structures, and gives none of the values. r²SCAN relaxed them with quicker settings: a 2×2×2 k-mesh, a smearing of 0.2 eV, coarser grids, larger cores for a host's late metals, and plane waves that fade out around 390 eV. r²SCAN's energies are single points at those structures, on a 5×5×5 mesh (interpolated from a coarser one) with that cutoff at 390 eV and a search for lower electronic and magnetic states, and are extrapolated from a smearing of 0.1 eV to none. PBEsol, RPBE and optB86b-vdW gave single points on the coarse mesh, with spin only where r²SCAN has moments and with those structures stretched to each one's own lattice, and take r²SCAN's correction for the mesh.", "definitions": "A solution energy is that of putting one guest atom in the crystal, and is positive where that costs energy. The guest comes from hexagonal close-packed Zr. A removed host atom joins the host. A relaxation volume is by how much the defect would swell a free crystal, from the cell's pressure. The strain energy is roughly what that swelling would take off the solution energy, and hasn't been taken off. A route's highest saddle includes the making of any vacancy, and so is its activation energy in equilibrium, along its easiest direction. Routes and sites that aren't listed aren't compared, and may be lower.", "known_errors": "These solution energies haven't been checked against measurements. In metals, solutes' activation energies by vacancies were on average 6% off the measured ones, and their differences 74%. That misses our mark for the differences. In tests, a final mesh 1.6 times as dense moved 9 solution energies by 0.03 eV on average (0.9% of their size, and 0.06 eV at most). Cells of twice the size moved 15 solution energies by 0.05 eV on average (1.4% of their size, and 0.19 eV at most). VASP in our DFT code's place moved 9 solution energies by 0.01 eV on average (0.3% of their size, and 0.03 eV at most).", "host": {"name": "β-W", "structure": "A15 (the β phase)", "space_group": "Pm-3n (223)", "r²SCAN lattice constants, Å": [5.054, 5.054, 5.054], "r²SCAN bulk modulus, GPa": 314, "supercell": "128 sites, at least 14.29 Å from their images"}, "sites": {"on the W site": {"solution energy, eV": {"r²SCAN": 0.41, "PBEsol": 0.35, "RPBE": 0.36, "optB86b-vdW": 0.3}, "agreement": "r²SCAN, PBEsol, RPBE and optB86b-vdW put it from 0.30 to 0.41 eV, a spread of 27% of r²SCAN's value.", "in r²SCAN": {"guest's nearest atoms' distances, Å": {"W": [2.58, 2.59, 2.87, 2.87, 2.87, 2.87, 3.11, 3.11, 3.11, 3.11, 3.11, 3.11, 3.11, 3.11]}, "guest's Bader charge, e": 1.32, "guest's Bader volume, Å³": 12.3, "guest's moment, μB": 0.0, "relaxation volume, Å³": 4.5, "those distances in the perfect crystal, Å": {"W": [2.53, 2.53, 2.83, 2.83, 2.83, 2.83, 3.09, 3.09, 3.09, 3.09, 3.09, 3.09, 3.09, 3.09]}, "guest's distance from the site, Å": 0.0, "largest move of a host atom, Å": 0.06, "strain energy of the fixed cell, eV": 0.01, "atoms around the guest (x y z from it, Å)": "W -2.58 0.00 0.00; W 2.59 0.00 0.00; W 1.29 -2.57 0.00; W 1.29 2.57 0.00; W -1.28 0.00 2.57; W -1.28 0.00 -2.57; W -1.26 -2.54 1.27; W -1.26 -2.54 -1.27; W -1.26 2.54 -1.27; W -1.26 2.54 1.27; W 1.26 -1.27 -2.55; W 1.26 1.27 2.55; W 1.26 -1.27 2.55; W 1.26 1.27 -2.55", "each Wyckoff site's energy over the lowest, with the quicker settings, eV": [["2a", 0.78], ["6c", 0.0]]}}}, "compared": {"each route's highest saddle over the guest on its lowest site, eV": {"by vacancies": {"r²SCAN": 6.9, "PBEsol": 6.68, "RPBE": 6.39, "optB86b-vdW": 6.49}}}, "run_times": ["r²SCAN relaxation of the perfect supercell, in our DFT code (128 atoms): 149 s on 16 vCPUs (AMD EPYC).", "r²SCAN single points at the full cutoff, on the fine mesh with a search for lower electronic states, and on the coarse mesh, in our DFT code (128 atoms): 1,585 s on 16 vCPUs (AMD EPYC).", "single points in PBEsol, RPBE, optB86b-vdW, in our DFT code (128 atoms): 244 s on 8 vCPUs (AMD EPYC).", "relaxations of a reference crystal or molecule in each functional, in our DFT code, 6 runs (1 to 8 atoms): 4 to 27 s each on 8 vCPUs (AMD EPYC, Intel Xeon).", "a search for single sites' forms with the learned potential PET-OMat-S 1.0, which only proposes structures (128 atoms): 54 s on 4 vCPUs (Intel Xeon).", "r²SCAN relaxations of one site, in our DFT code (128 atoms): 511 s on 8 vCPUs (AMD EPYC 9755).", "r²SCAN single points at the full cutoff, on the fine mesh with a search for lower electronic states, and on the coarse mesh, in our DFT code (128 atoms): 41 s on one H100.", "single points in PBEsol, RPBE, optB86b-vdW, in our DFT code (128 atoms): 11 s on one H100."]}